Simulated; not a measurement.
{"formula": "CeAm2TaO6", "space_group": "P2_1/c", "property": "Bader charges", "method": {"name": "r²SCAN+U (U = 1 eV on Ce), with Bader's analysis of the density", "program": "our DFT code", "known_error": "In our tests on over 100 crystals, our DFT code's and VASP's mean charges of an element differed by 0.01 e in the median, and by about 0.3 e at most, in perchlorates, where our DFT code's match a calculation with all the electrons."}, "notes": ["A Bader charge is not an oxidation state: in a salt it's usually smaller, and in an alloy it also counts how the atoms share the space.", "Our own script averages the atoms' charges, and gives any maximum of the density on a bond between two like atoms of a non-metal or metalloid to those atoms.", "The values leave out spin–orbit coupling.", "The remaining notes are on the crystal's structure and ground state.", "One compound that might be among its lowest competing phases, Ce₅Am₁₁O₂₄ (structure by analogy, space group P1, with 40 atoms in its primitive cell), went uncalculated, so the energy above the hull may be too low.", "Nearly all the compounds of Am from which the hull is built are copies of like elements' compounds, so a missing competing phase is likelier than usual.", "A partly filled 5f shell has several states in r²SCAN, and a calculation can end in one that is up to 0.1 eV per atom above the lowest, with another gap and another ranking of the magnetic orders. In our tests against measurement, r²SCAN bound trivalent americium too weakly, by about 0.8 eV for each Am atom, and tetravalent by 0.4. So it can make americium divalent where it really isn't.", "The ground state's moments on americium are the spins alone, without the orbital moments that spin–orbit coupling brings. In trivalent americium, the usual kind, the orbital moment cancels the spin, so americium may really have no moment.", "r²SCAN puts the filled 5f levels of americium too high and the empty ones too low, so the real gap may be much wider than r²SCAN's, as it was by 1.5 to 2 eV in our tests of three dioxides.", "The ground state's two gaps alone don't show whether spin–orbit coupling has inverted the bands.", "With spin–orbit coupling a gap in r²SCAN+U is usually too narrow, unless the bands are inverted, so it needn't be nearer the real one than the gap without.", "r²SCAN+U can choose the wrong magnetic order, or give one to a crystal that really has none."], "caution": "The crystal's structure or ground state is in some doubt; see the notes after the results.", "values": {"mean_charges_e": {"Ce": 2.01, "Am": 1.63, "Ta": 2.94, "O": -1.37}, "mean_basin_volumes_Å3": {"Ce": 17.5, "Am": 20.2, "Ta": 9.2, "O": 13.4}}, "structure": {"cell": {"a": 5.844, "b": 6.027, "c": 10.157, "beta": 124.52}, "sites": [["Ce", "2a", 0, 0, 0], ["Am", "4e", 0.2694, 0.0521, 0.7499], ["Ta", "2d", 0.5, 0, 0.5], ["O", "4e", 0.1617, 0.0399, 0.2757], ["O", "4e", 0.2845, 0.6855, 0.0573], ["O", "4e", 0.3891, 0.227, 0.0659]], "relaxed_in": "r²SCAN+U (U = 1 eV on Ce)", "starting_structure": "a guess, made by putting other elements into another crystal's structure, with its cell estimated from like compounds, by learned potentials and a fit to DFT's volumes"}, "ground_state": {"method": "r²SCAN+U", "program": "our DFT code", "energy_above_hull_meV_per_atom": 22, "magnetic_order": "antiferromagnetic", "kind_of_order_is_decided_in_this_method": false}, "notes_on_the_results": {"notes": ["The remaining notes are on the crystal's structure and ground state.", "The magnetic order is undecided, since the lowest states are too close to rank with confidence."]}, "run_times": {"this_property": ["Our DFT code, r²SCAN+U single point with Bader charges (20 atoms, 144 k-points, spin-polarised): 5.2 min on 16 vCPUs (Intel Xeon)."]}}